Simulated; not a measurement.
{"formula": "(H3O)2SnCl6·8H2O", "space_group": "P2_1/c", "property": "band gap", "method": {"name": "HSE06, without phonons or spin–orbit coupling, but for the values that name the coupling", "program": "dft", "known_error": "In our tests on crystals of molecules or rare-gas atoms, HSE06's gap was 2 to 4.6 eV narrower than our G₀W₀'s and 3.8 narrower than one measured band gap, though 0.3 above one edge of absorption."}, "notes": ["HSE06's band edges were sought on its k-mesh, at points where the ground state's bands lie at or near their edges, and where its own levels pointed to a narrower gap. So a place that symmetry doesn't fix is usually taken from those bands, and is only rough.", "The change that spin–orbit coupling makes to the gap is from HSE06 made self-consistent with it.", "Coordinates of k are in the reciprocal axes of the conventional cell."], "values": {"band_gap_eV": 4.66, "gap_type": "indirect", "valence_top_at": "zone-boundary point k = (0, 0.5, 0.5)", "conduction_bottom_at": "Γ", "least_direct_gap_eV": 4.74, "least_direct_gap_at": "near k = (0, 0.41, 0)", "band_gap_with_spin_orbit_eV": 4.65, "least_direct_gap_with_spin_orbit_eV": 4.74}, "structure": {"cell": {"a": 8.912, "b": 7.047, "c": 16.001, "beta": 121.44}, "sites": [["Sn", "2a", 0, 0, 0], ["O", "4e", 0.1511, 0.0612, 0.3623], ["O", "4e", 0.1473, 0.1371, 0.7528], ["O", "4e", 0.4423, 0.5897, 0.902], ["O", "4e", 0.4408, 0.5738, 0.3432], ["O", "4e", 0.4837, 0.6445, 0.188], ["H", "4e", 0.044, 0.5147, 0.8196], ["H", "4e", 0.1406, 0.238, 0.7934], ["H", "4e", 0.1456, 0.0951, 0.4196], ["H", "4e", 0.1692, 0.2023, 0.7067], ["H", "4e", 0.324, 0.5428, 0.8892], ["H", "4e", 0.3333, 0.4946, 0.3163], ["H", "4e", 0.3705, 0.7047, 0.1466], ["H", "4e", 0.4338, 0.7257, 0.8779], ["H", "4e", 0.4836, 0.6067, 0.2471], ["H", "4e", 0.4783, 0.4996, 0.8636], ["H", "4e", 0.4643, 0.0039, 0.1022], ["Cl", "4e", 0.1535, 0.6196, 0.6668], ["Cl", "4e", 0.1644, 0.2008, 0.5593], ["Cl", "4e", 0.2314, 0.6299, 0.4761]], "relaxed_in": "r²SCAN+rVV10", "starting_structure": "a measured one from the Crystallography Open Database"}, "ground_state": {"method": "r²SCAN+rVV10", "program": "dft", "energy_above_hull_meV_per_atom": 0, "band_gap_eV": 3.72, "band_gap_with_spin_orbit_eV": 3.72, "magnetic_order": "none"}, "notes_on_the_results": {"notes": ["The remaining notes are on the crystal's structure and ground state.", "Its volume ends 5% smaller than in the measured structure from which it began. The calculation leaves out thermal and zero-point expansion."]}, "run_times": {"this_property": ["HSE06 single point with band energies (78 atoms, 8 k-points, bands at 5 k-points): 30 s on 32 vCPUs (AMD EPYC).", "HSE06 single point with band energies (78 atoms, 4 k-points, bands at 2 k-points): 62 s on 16 vCPUs (Intel Xeon).", "HSE06+SOC single point with band energies (78 atoms, 4 k-points, bands at 2 k-points): 78 s on 32 vCPUs (AMD EPYC).", "Together these used 74 vCPU-minutes."]}}